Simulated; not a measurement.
{"material": "amorphous SiO₂/largely crystalline HfO₂ with an oxide layer of 50% Ga and 50% Nb", "family": "dipole layers between amorphous silica and largely crystalline hafnia", "design": {"dopant": "Ga", "codopant": "Nb", "share": 50}, "added_cations_1e14_per_cm2": {"Ga": 3.63, "Nb": 3.63}, "method": "Learned potentials made this structure. NEP89 quenched the two films, and PET-MAD relaxed them, and then, with every mass set to 25 u, melted the middle of the stack at 5000 K, held it at 3200 K for 4.5 ps, cooled it to 1400 K in 9 ps and then to 100 K, and relaxed it. r²SCAN at 500 eV (PAW, Γ point, dipole correction) then relaxed it for up to 12 steps, towards 0.12 eV/Å. Atoms tagged 0 stayed where the potentials put them, and those tagged 2 moved as one body. The undoped stacks' and crystalline oxides' values were calculated beforehand in the DFT code, with the same PAW files. A threshold shift is the vacuum step of a blank, which is the same stack with a layer of HfO₂, less this stack's.", "check_against_measurements": "This method missed its check: for six elements, differences between mean shifts were 0.32 V off, where 0.25 was allowed and predicting no change gives 0.44. That supports a large change's direction, and not its size. The other quantities are unchecked. No measured shift was compared for Ga. No measured shift was compared for Nb.", "limits": "There is no silicon channel, gate metal or fixed charge, and the layer was put at the interface by hand. The potentials have no explicit long-range electrostatics. PET-MAD's energies favour large dipoles more than r²SCAN's do, so it probably exaggerates differences between layers. The slab's free faces can set its gap. The melt's height is fixed by an assumed volume for each oxide, which the added thickness mostly repeats.", "note": "This is one small glass. Its step scatters from glass to glass by 0.6 to 1.2 V, depending on the layer, so only the mean of many is a prediction. A state's shares are as the DFT code divides it among the atoms, and another division would give other shares.", "zero_of_the_shifts": "The blank only adds HfO₂ to HfO₂, which should shift nothing, yet its vacuum step lies 0.26 ± 0.05 V from that of the stack with no layer, for an unknown cause. So the zero of these shifts is unsure by about that much, and those from the blank were mostly more negative than the measured ones. This layer's mean shift is negative from the blank and positive from the stack with no layer, so the calculation doesn't show which way it moves a threshold.", "threshold_shift_of_all_cells_V": {"mean": -0.053, "standard_error": 0.07, "cells": 127, "mean_from_the_stack_with_no_layer": 0.209}, "r2SCAN": {"vacuum_step_hafnia_less_silica_eV": -1.816, "slab_gap_eV": 3.514, "highest_filled_state_shares": {"O": 0.95, "Si": 0.02, "Hf": 0.01, "Nb": 0.0, "Ga": 0.02}, "lowest_empty_state_shares": {"O": 0.34, "Si": 0.01, "Hf": 0.1, "Nb": 0.54, "Ga": 0.01}, "threshold_shift_V": 1.049, "largest_force_left_eV_per_angstrom": 0.313, "dopants": {"Ga": {"effective_coordination_number": 3.88, "oxygen_bond_angstrom": 1.847, "share_of_its_oxygens_on_Si": 0.31, "share_of_its_oxygens_on_Hf": 0.44}, "Nb": {"effective_coordination_number": 4.15, "oxygen_bond_angstrom": 1.887, "share_of_its_oxygens_on_Si": 0.28, "share_of_its_oxygens_on_Hf": 0.44}}, "Si_O_Si_bridges": 43, "oxygens_on_one_Si": 10, "O_O_bonds": 0}, "structure_from_the_learned_potentials": {"cell_angstrom": [10.5, 10.5, 29.0], "elements": "O Si Si O O Si Si O O Si O O O O O O Si Si O O O O O Si O O O O O Si O O Si Si Si O O O O O Si O Si O O Si O Si O O O O O O Si Si Si O Si O Si O O O O O Si Si Si O O O O O Hf O O O O O Hf O Hf O Hf O O O O Hf O O O O O Hf O Hf Hf O Hf O O Hf Hf O O O O Hf O O Hf O O Hf Hf O Hf Hf O Hf Hf O O O Hf O O O O Hf O Hf O O Hf Hf O O O O O O Nb Ga O O Ga O Ga O O O O O O O O Ga O Nb Nb O O Nb O O", "tags": "100010010110110111110011000011111010011100101100100110011100101100100111222212212121221211222221122221211212112212211212111111212112211222111111111111111111111111111111", "positions_angstrom": [[1.768, 2.696, 10.966], [0.858, 0.258, 6.487], [0.683, 7.931, 6.139], [0.767, 7.976, 7.769], [4.276, 4.168, 9.016], [5.648, 7.048, 6.394], [1.409, 3.101, 6.552], [3.819, 6.212, 12.998], [6.904, 7.275, 5.341], [5.498, 3.34, 9.657], [8.913, 7.802, 12.577], [8.52, 2.298, 8.014], [6.004, 0.354, 11.836], [5.439, 3.651, 11.26], [2.857, 6.079, 7.859], [1.312, 10.081, 12.447], [10.117, 6.734, 12.465], [3.471, 4.895, 13.847], [7.878, 0.678, 10.042], [1.894, 8.877, 10.073], [10.346, 3.455, 6.294], [1.143, 9.414, 5.605], [2.193, 4.142, 13.182], [9.357, 0.168, 10.456], [4.306, 6.373, 5.738], [8.108, 4.556, 6.793], [7.948, 8.412, 7.426], [8.141, 2.042, 5.541], [9.322, 0.123, 12.067], [9.213, 2.679, 9.472], [10.282, 3.9, 9.301], [9.963, 5.782, 11.152], [4.349, 7.243, 11.834], [8.178, 8.204, 5.805], [6.289, 0.452, 10.239], [1.36, 10.481, 8.01], [1.685, 6.778, 5.611], [5.493, 1.719, 9.57], [6.084, 9.59, 9.36], [1.017, 7.508, 12.215], [8.206, 0.493, 6.095], [6.148, 6.028, 7.542], [0.048, 0.342, 13.132], [6.993, 0.261, 7.19], [3.035, 1.758, 13.273], [1.868, 8.759, 11.703], [1.627, 2.932, 8.139], [8.802, 3.104, 6.618], [9.943, 9.415, 9.632], [5.395, 8.51, 7.123], [6.852, 3.969, 9.044], [10.174, 1.462, 9.932], [4.102, 6.542, 10.34], [9.749, 0.4, 6.609], [2.838, 5.842, 6.265], [1.345, 3.565, 9.631], [8.607, 5.102, 10.684], [5.858, 7.701, 12.022], [6.639, 9.308, 7.858], [1.596, 1.596, 5.919], [1.854, 2.634, 12.609], [2.412, 4.269, 5.979], [3.426, 8.559, 12.032], [8.463, 3.431, 10.735], [9.667, 7.594, 5.616], [8.064, 9.692, 5.1], [3.375, 5.524, 9.305], [0.899, 9.18, 8.86], [7.376, 5.182, 8.11], [8.289, 5.869, 9.253], [0.466, 1.932, 13.168], [2.02, 4.989, 9.968], [4.605, 6.508, 22.089], [4.275, 8.258, 23.9], [3.126, 10.008, 23.474], [7.084, 4.758, 23.853], [8.25, 6.093, 18.305], [9.528, 8.261, 23.897], [7.127, 10.012, 21.894], [0.764, 4.784, 20.279], [0.463, 1.258, 22.367], [2.487, 4.963, 18.391], [5.72, 4.758, 22.375], [0.6, 8.284, 20.319], [3.13, 3.008, 23.471], [1.832, 4.764, 23.85], [8.845, 3.152, 18.442], [7.132, 6.502, 21.892], [8.835, 4.953, 16.004], [7.359, 10.058, 19.639], [4.603, 3.008, 22.08], [4.601, 10.011, 22.089], [9.854, 6.512, 22.084], [1.83, 1.258, 23.84], [9.527, 4.764, 23.9], [4.741, 1.423, 18.276], [5.8, 8.328, 20.211], [8.383, 6.509, 23.477], [5.718, 1.26, 22.378], [9.525, 1.254, 23.895], [8.381, 3.009, 23.482], [0.861, 9.968, 17.967], [1.877, 3.012, 21.887], [7.29, 2.851, 19.764], [7.163, 6.14, 16.358], [7.133, 3.009, 21.895], [1.201, 2.603, 17.988], [9.853, 3.012, 22.091], [0.916, 1.236, 20.15], [1.837, 9.815, 19.777], [9.847, 10.008, 22.079], [7.086, 8.258, 23.845], [1.897, 3.143, 19.765], [1.877, 10.006, 21.886], [1.882, 6.508, 21.887], [9.973, 1.334, 18.394], [6.936, 6.589, 19.679], [4.272, 1.263, 23.899], [8.561, 10.194, 15.881], [3.129, 6.507, 23.475], [8.688, 10.216, 17.987], [7.978, 3.084, 16.567], [4.614, 8.52, 18.463], [0.792, 7.445, 15.489], [6.357, 4.69, 20.161], [3.744, 2.741, 19.308], [0.468, 4.762, 22.372], [6.437, 4.344, 16.375], [1.834, 8.26, 23.844], [3.522, 10.379, 18.85], [0.491, 7.204, 18.022], [8.381, 10.008, 23.476], [7.083, 1.263, 23.854], [1.529, 6.575, 19.607], [8.312, 8.243, 19.67], [4.274, 4.754, 23.894], [0.467, 8.262, 22.369], [5.715, 8.26, 22.375], [2.154, 10.179, 15.422], [5.934, 1.266, 20.185], [7.279, 1.257, 15.419], [8.571, 1.194, 20.008], [5.928, 10.06, 18.118], [8.47, 8.11, 16.428], [6.415, 0.591, 13.733], [10.396, 5.772, 15.396], [4.882, 4.051, 13.814], [6.512, 2.336, 17.943], [3.221, 1.081, 14.931], [5.825, 6.971, 17.931], [9.22, 7.731, 18.104], [10.013, 10.251, 14.536], [3.509, 2.173, 16.489], [3.293, 4.993, 15.473], [7.478, 5.401, 11.868], [3.244, 8.146, 16.958], [9.484, 1.564, 16.476], [7.138, 2.497, 13.235], [0.873, 4.305, 16.011], [7.236, 7.668, 13.2], [4.871, 0.344, 14.598], [6.414, 4.088, 12.768], [1.6, 8.774, 16.483], [7.28, 9.48, 14.167], [10.159, 5.677, 13.654], [2.413, 3.917, 16.816], [6.791, 6.405, 14.432], [3.022, 7.963, 19.633]]}, "structure_after_r2SCAN": {"cell_angstrom": [10.5, 10.5, 29.0], "elements": "O Si Si O O Si Si O O Si O O O O O O Si Si O O O O O Si O O O O O Si O O Si Si Si O O O O O Si O Si O O Si O Si O O O O O O Si Si Si O Si O Si O O O O O Si Si Si O O O O O Hf O O O O O Hf O Hf O Hf O O O O Hf O O O O O Hf O Hf Hf O Hf O O Hf Hf O O O O Hf O O Hf O O Hf Hf O Hf Hf O Hf Hf O O O Hf O O O O Hf O Hf O O Hf Hf O O O O O O Nb Ga O O Ga O Ga O O O O O O O O Ga O Nb Nb O O Nb O O", "tags": "100010010110110111110011000011111010011100101100100110011100101100100111222212212121221211222221122221211212112212211212111111212112211222111111111111111111111111111111", "positions_angstrom": [[1.783, 2.639, 10.897], [0.858, 0.258, 6.487], [0.683, 7.931, 6.139], [0.767, 7.976, 7.769], [4.275, 4.127, 9.039], [5.648, 7.048, 6.394], [1.409, 3.101, 6.552], [3.984, 6.071, 12.916], [6.904, 7.275, 5.341], [5.524, 3.36, 9.717], [9.115, 7.658, 12.626], [8.52, 2.298, 8.014], [6.062, 0.301, 11.798], [5.574, 3.719, 11.293], [2.857, 6.079, 7.859], [1.379, 9.997, 12.261], [10.319, 6.598, 12.38], [3.603, 4.752, 13.755], [7.914, 0.678, 10.028], [1.97, 8.79, 9.986], [10.346, 3.455, 6.294], [1.143, 9.414, 5.605], [2.324, 3.995, 13.11], [9.384, 0.162, 10.46], [4.306, 6.373, 5.738], [8.108, 4.556, 6.793], [7.948, 8.412, 7.426], [8.141, 2.042, 5.541], [9.364, 0.118, 12.073], [9.233, 2.641, 9.457], [10.285, 3.888, 9.285], [10.077, 5.774, 11.008], [4.439, 7.159, 11.769], [8.178, 8.204, 5.805], [6.318, 0.461, 10.214], [1.36, 10.481, 8.01], [1.685, 6.778, 5.611], [5.522, 1.738, 9.597], [6.102, 9.59, 9.359], [1.206, 7.387, 12.161], [8.206, 0.493, 6.095], [6.148, 6.028, 7.542], [0.173, 0.212, 13.063], [6.993, 0.261, 7.19], [3.206, 1.6, 13.016], [1.991, 8.663, 11.604], [1.627, 2.932, 8.139], [8.802, 3.104, 6.618], [9.977, 9.388, 9.676], [5.395, 8.51, 7.123], [6.852, 3.969, 9.044], [10.207, 1.437, 9.914], [4.153, 6.514, 10.278], [9.749, 0.4, 6.609], [2.838, 5.842, 6.265], [1.354, 3.562, 9.615], [8.722, 5.062, 10.578], [5.945, 7.636, 11.949], [6.639, 9.308, 7.858], [1.596, 1.596, 5.919], [1.97, 2.507, 12.514], [2.412, 4.269, 5.979], [3.538, 8.484, 11.994], [8.507, 3.401, 10.72], [9.667, 7.594, 5.616], [8.064, 9.692, 5.1], [3.389, 5.491, 9.283], [0.899, 9.18, 8.86], [7.376, 5.182, 8.11], [8.352, 5.864, 9.186], [0.629, 1.789, 13.174], [2.036, 4.974, 9.97], [4.795, 6.139, 21.804], [4.465, 7.888, 23.615], [3.316, 9.639, 23.189], [7.274, 4.389, 23.568], [8.373, 5.715, 18.044], [9.718, 7.892, 23.612], [7.316, 9.642, 21.609], [0.925, 4.407, 20.01], [0.652, 0.889, 22.082], [2.702, 4.621, 18.202], [5.909, 4.388, 22.09], [0.782, 7.932, 20.025], [3.319, 2.638, 23.186], [2.021, 4.394, 23.565], [9.039, 2.846, 18.22], [7.322, 6.133, 21.607], [9.021, 4.665, 15.755], [7.547, 9.698, 19.373], [4.792, 2.639, 21.796], [4.791, 9.642, 21.804], [10.043, 6.142, 21.799], [2.02, 0.889, 23.555], [9.717, 4.394, 23.615], [4.949, 1.078, 18.012], [5.955, 7.978, 19.926], [8.572, 6.139, 23.192], [5.907, 0.891, 22.093], [9.715, 0.885, 23.61], [8.57, 2.64, 23.197], [1.096, 9.587, 17.661], [2.067, 2.643, 21.602], [7.472, 2.515, 19.496], [7.335, 5.822, 16.118], [7.322, 2.639, 21.61], [1.371, 2.277, 17.753], [10.043, 2.643, 21.806], [1.107, 0.863, 19.878], [2.032, 9.441, 19.49], [10.037, 9.639, 21.794], [7.276, 7.889, 23.56], [2.104, 2.791, 19.503], [2.067, 9.636, 21.602], [2.071, 6.138, 21.602], [10.154, 1.029, 18.169], [7.059, 6.228, 19.398], [4.461, 0.893, 23.614], [8.711, 9.877, 15.677], [3.319, 6.138, 23.19], [8.924, 9.843, 17.774], [8.188, 2.787, 16.324], [4.788, 8.19, 18.153], [0.964, 7.189, 15.259], [6.497, 4.332, 19.903], [3.945, 2.389, 19.033], [0.658, 4.393, 22.088], [6.626, 4.039, 16.148], [2.024, 7.891, 23.559], [3.732, 10.041, 18.603], [0.59, 6.711, 17.764], [8.57, 9.638, 23.191], [7.273, 0.893, 23.57], [1.685, 6.195, 19.32], [8.455, 7.861, 19.402], [4.463, 4.385, 23.609], [0.656, 7.892, 22.084], [5.905, 7.89, 22.09], [2.333, 9.962, 15.044], [6.108, 0.901, 19.899], [7.492, 1.03, 15.304], [8.734, 0.852, 19.756], [6.144, 9.71, 17.822], [8.591, 7.754, 16.185], [6.585, 0.414, 13.651], [10.612, 5.484, 15.22], [4.949, 3.824, 13.769], [6.693, 2.036, 17.69], [3.406, 0.889, 14.649], [5.979, 6.623, 17.632], [9.378, 7.363, 17.846], [10.23, 9.97, 14.427], [3.657, 1.937, 16.232], [3.412, 4.884, 15.372], [7.602, 5.422, 11.744], [3.479, 7.944, 16.596], [9.689, 1.253, 16.274], [7.272, 2.459, 13.267], [1.049, 3.974, 15.778], [7.431, 7.114, 12.787], [5.053, 0.126, 14.553], [6.549, 4.066, 12.871], [1.828, 8.57, 16.117], [7.441, 9.333, 14.049], [10.362, 5.436, 13.467], [2.598, 3.625, 16.595], [6.902, 5.87, 14.101], [3.183, 7.596, 19.281]]}, "run_times": ["melt and quench of 2 cells with the learned potential PET-MAD, 64 runs (168 atoms): 3,096 to 5,842 s each on 4 vCPUs (AMD EPYC, Intel Xeon).", "r²SCAN relaxation, 127 runs (168 atoms): 116 to 860 s each on 16 vCPUs (AMD EPYC, Intel Xeon).", "HSE06 single point, 4 runs (168 atoms): 423 to 811 s each on 16 vCPUs (AMD EPYC, Intel Xeon)."]}